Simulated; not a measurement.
{"formula": "BiInF6", "space_group": "R-3", "property": "Seebeck coefficient against doping and temperature", "of": {"carriers": "holes"}, "method": {"name": "Boltzmann equation at a constant relaxation time, on r²SCAN's bands with spin–orbit coupling", "program": "The DFT code and BoltzTraP2 26.3.1", "known_error": "In our only tests with gaps over 1 eV in r²SCAN, on three oxides and TiCoSb, whose gaps reach 2.2 eV, it fell short of all 14 measured coefficients, typically by a third."}, "notes": ["BoltzTraP2 interpolated the bands from 263 k-points that symmetry leaves distinct, and misses further points near the edges by about 1 meV.", "Each mass is that of one parabolic band with as many holes and the same conductivity or Seebeck coefficient.", "The values without an axis are for grains of all orientations side by side.", "While one sign of carrier conducts, the coefficient depends on how the relaxation time changes with energy, and not on its length. The second set of values has scattering in proportion to the density of states, which in doped crystals missed measurements by more, nearly always falling short, and sometimes had the wrong sign.", "Doping only moves the Fermi level in the static crystal's bands, which is crude at 10²¹ per cm³. Phonon drag and polarons are left out, and whether the crystal can be so doped or so heated isn't calculated.", "The remaining notes are on the crystal's structure and ground state.", "Without spin–orbit coupling, the gap in r²SCAN of a compound of Pb, Bi or Po can be far wider than the real one, as it is in PbTe and Bi₂Te₃.", "With spin–orbit coupling a gap in r²SCAN is usually too narrow, so it needn't be nearer the real one than the gap without."], "caution": "Some of these results are doubtful; see the notes after them.", "values": {"net_doping_per_cm3": [1e+18, 1e+19, 1e+20, 1e+21], "seebeck_coefficient_microvolt_per_K": {"300 K": [694, 496, 300, 122], "600 K": [764, 566, 368, 172], "900 K": [792, 594, 396, 196]}, "seebeck_coefficient_with_scattering_by_density_of_states_microvolt_per_K": {"300 K": [635, 437, 246, 99], "600 K": [737, 539, 342, 160], "900 K": [781, 582, 385, 191]}, "seebeck_coefficient_by_axis_microvolt_per_K": {"a": {"300 K": [690, 492, 297, 119], "600 K": [761, 562, 364, 169], "900 K": [789, 590, 392, 192]}, "c": {"300 K": [698, 500, 305, 126], "600 K": [769, 571, 373, 176], "900 K": [797, 598, 400, 200]}}, "conductivity_over_relaxation_time_1e18_per_ohm_m_s": {"300 K": [0.016, 0.15, 1.5, 14], "600 K": [0.013, 0.13, 1.3, 12], "900 K": [0.012, 0.12, 1.2, 11]}, "conductivity_over_relaxation_time_by_axis_1e18_per_ohm_m_s": {"a": {"300 K": [0.013, 0.13, 1.3, 12], "600 K": [0.011, 0.11, 1.1, 10], "900 K": [0.0096, 0.096, 0.95, 8.9]}, "c": {"300 K": [0.02, 0.2, 2.0, 19], "600 K": [0.018, 0.18, 1.8, 17], "900 K": [0.016, 0.16, 1.6, 15]}}, "fermi_level_below_the_valence_band_top_eV": {"300 K": [-0.14, -0.08, -0.02, 0.06], "600 K": [-0.34, -0.23, -0.1, 0.03], "900 K": [-0.56, -0.38, -0.2, 0.0]}, "conductivity_mass_in_electron_masses": {"300 K": [1.8, 1.8, 1.8, 2.0], "600 K": [2.1, 2.1, 2.1, 2.3], "900 K": [2.4, 2.4, 2.4, 2.5]}, "seebeck_mass_in_electron_masses": {"300 K": [4.7, 4.7, 4.7, 4.6], "600 K": [4.1, 4.1, 4.1, 3.8], "900 K": [3.4, 3.4, 3.4, 3.1]}, "highest_power_factor_over_relaxation_time_1e10_W_per_m_K2_s": {"300 K": 22, "600 K": 37, "900 K": 42}, "doping_at_that_power_factor_per_cm3": {"300 K": 6e+20, "600 K": 9e+20, "900 K": 1e+21}, "seebeck_coefficient_at_that_power_factor_microvolt_per_K": {"300 K": 155, "600 K": 179, "900 K": 196}, "gap_of_these_bands_eV": 4.36}, "structure": {"cell": {"a": 5.523, "c": 15.387}, "sites": [["Bi", "3a", 0, 0, 0], ["In", "3b", 0, 0, 0.5], ["F", "18f", 0.0174, 0.3759, 0.2464]], "relaxed_in": "r²SCAN", "starting_structure": "a calculated one from the Alexandria database"}, "ground_state": {"method": "r²SCAN", "program": "dft", "energy_above_hull_meV_per_atom": 52, "magnetic_order": "none"}, "notes_on_the_results": {"notes": ["The bands have a gap of 4.36 eV, against a gap of 4.81 eV without spin–orbit coupling.", "Within 0.3 eV of their top, the valence bands have maxima at the zone-boundary point k = (0, 0.5, 1) (3 valleys). Here k is in the reciprocal axes of the conventional cell. Valleys with a barrier of under 15 meV between them count as one.", "The highest power factor is sought among the dopings of 10¹⁷ to 10²¹ per cm³ that give the coefficient the carriers' own sign, and leave the Fermi level within 0.5 eV of the gap. At 900 K it is still rising at one of those limits."]}, "run_times": {"this_property": ["r²SCAN+SOC single point with band energies, 2 runs (8 atoms, 4×4×4 k-mesh): 8 s (bands at 56 k-points) and 19 s (bands at 247 k-points) on 16 vCPUs (AMD EPYC).", "BoltzTraP2, band interpolation and Boltzmann transport (8 atoms, 2 bands, 263 irreducible k-points): 3 s on 4 vCPUs (Intel Xeon).", "BoltzTraP2, band interpolation and search for valleys (8 atoms, 2 bands, 263 irreducible k-points): 2 s on 4 vCPUs (Intel Xeon).", "Together these used 7.5 vCPU-minutes."]}}